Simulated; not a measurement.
{"formula": "TeI4", "space_group": "I4_1/amd", "property": "relaxed structure and ground state", "method": {"name": "optB88-vdW", "program": "VASP 6.6.1", "in_general": "The crystal is relaxed with density functional theory in VASP, a plane-wave PAW code, using optB88-vdW, a nonlocal van der Waals functional, with spin. DFT starts from a learned potential's guess (PET-MAD or PET-OMat) where that lies near the starting structure, and from the starting structure too where the guess goes far. A few collinear magnetic orders are tried wherever a moment survives, and the relaxation keeps the starting symmetry unless such an order lowers it. All this is at 0 K, for perfectly ordered crystals, without zero-point energy, spin–orbit coupling or a Hubbard U. VASP gives the energies, forces and stresses, and our own optimiser moves the atoms and the cell, with the stress corrected for the finite cutoff.", "caveats": ["Spin–orbit coupling, which is left out, may narrow this gap. In our tests on 207 iodides, pooled over methods from PBE and r²SCAN to hybrids and G₀W₀, it took 0.2 eV off the gap in the median, and up to 0.5."]}, "values": {"volume_Å3_per_atom": 42.48, "density_g_per_cm3": 4.97, "formation_energy_eV_per_atom": -0.098, "band_gap_eV": 1.35, "least_direct_gap_eV": 1.38, "magnetic_order": "none"}, "structure": {"origin_choice": 2, "cell": {"a": 16.964, "c": 11.81}, "sites": [["Te", "16h", 0, 0.11, 0.2286], ["I", "16h", 0, 0.1193, 0.5061], ["I", "16h", 0, 0.1262, -0.0084], ["I", "32i", 0.1255, 0.0002, 0.2406]], "relaxed_in": "optB88-vdW", "starting_structure": "a calculated one from the Materials Project", "before_relaxation": {"space_group": "I4_1/amd", "origin_choice": 2, "cell": {"a": 17.337, "c": 12.095}, "sites": [["Te", "16h", 0, 0.1116, 0.23], ["I", "16h", 0, 0.124, 0.5014], ["I", "16h", 0, 0.1259, 0.0015], ["I", "32i", 0.1201, 0.0045, 0.2399]]}}, "notes_on_the_results": {"notes": ["Relaxed TeI₄: space group I4_1/amd, 40 atoms in the primitive cell, 42.48 Å³ per atom, 4.97 g/cm³", "Neighbours: Te has 6 I (3 at 2.81 to 2.83 and 3 at 3.25 to 3.28 Å). I1 has 3 Te (2 at 3.25 and 1 at 3.28 Å). I2 has 1 Te at 2.81 Å. I3 has 1 Te at 2.83 Å.", "The strongest bonds, judged by their lengths, form separate Te₄I₁₆ groups, and the shortest contact between those is I–I at 4.05 Å.", "Formation energy: −0.098 eV per atom, from trigonal Te (space group P3_121) and solid I₂ (space group Cmce).", "Magnetism: no moments survive from a start with parallel spins.", "Band gap (optB88-vdW): 1.35 eV, indirect, from Γ to a point near k = (0, 0, 0.6). The least direct gap is 1.38 eV, at a point near k = (0.96, 0, 0.04). Spin–orbit coupling, which is left out, may narrow this gap. In our tests on 207 iodides, pooled over methods from PBE and r²SCAN to hybrids and G₀W₀, it took 0.2 eV off the gap in the median, and up to 0.5. Here k is in the reciprocal axes of the conventional cell."]}, "run_times": {"this_calculation": ["The learned potential PET-MAD, first guess at the structure, which DFT may not use (40 atoms): 12 s on 4 vCPUs (AMD EPYC).", "VASP, optB88-vdW single point (40 atoms, 4 k-points, spin-polarised, light settings): 6.0 min on 32 vCPUs (AMD EPYC).", "The learned potential PET-OMat, finite-difference Hessian to precondition DFT's relaxation, 2 runs (40 atoms): 10 to 12 s each on 4 vCPUs (AMD EPYC).", "VASP, optB88-vdW relaxation, 2 runs (40 atoms): 15 min (3×3×3 k-mesh, 3 steps) and 27 min (4 k-points, 6 steps) on 32 vCPUs (AMD EPYC).", "VASP, optB88-vdW single point with band energies (40 atoms, 2×2×2 k-mesh, bands at 143 k-points): 38 min on 32 vCPUs (AMD EPYC).", "Together these used 46 vCPU-hours."]}}